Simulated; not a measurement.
{"formula": "ScHf5Zn6", "space_group": "Immm", "property": "plasma frequency and Fermi velocity", "method": {"name": "r²SCAN", "program": "The DFT code and BoltzTraP2 26.3.1", "known_error": "In our tests on 28 metals, its plasma frequencies missed the measured ones by 13% in the median and were mostly too high, most of all in the magnets Fe and FeSn, at 1.7 and 2.6 times the measured."}, "notes": ["BoltzTraP2 interpolated the bands from 438 irreducible k-points. The sums over the Fermi surface are at 300 K, without spin–orbit coupling. The plasma frequency is Drude's, unscreened. All electrons are taken to have one mean free path λ, which isn't calculated. Correlations that make electrons heavier are left out."], "structure": {"cell": {"a": 4.646, "b": 6.57, "c": 13.937}, "sites": [["Sc", "2a", 0, 0, 0], ["Hf", "2d", 0.5, 0, 0.5], ["Hf", "4i", 0, 0, 0.3351], ["Hf", "4j", 0.5, 0, 0.1689], ["Zn", "4h", 0, 0.2559, 0.5], ["Zn", "8l", 0, 0.2475, 0.166]], "relaxed_in": "r²SCAN", "starting_structure": "a calculated one from the Alexandria database"}, "values": {"plasma_frequency_eV": 2.76, "rms_fermi_velocity_1e5_m_per_s": 3.12, "resistivity_times_mean_free_path_1e-16_ohm_m2": 21.9, "lowest_plasma_frequency_eV": 2.46, "highest_plasma_frequency_eV": 3.0, "resistivity_times_mean_free_path_along_best_axis_1e-16_ohm_m2": 19.4, "resistivity_times_mean_free_path_along_worst_axis_1e-16_ohm_m2": 26.2}, "ground_state": {"method": "r²SCAN", "program": "dft", "energy_above_hull_meV_per_atom": 22, "magnetic_order": "none"}, "notes_on_the_results": {"notes": ["The plasma frequency is 3.00 eV along a, 2.81 along b and 2.46 along c, with a root mean square of 2.76. On their own k-mesh, these sums have 0.53 states per eV and atom at the Fermi level.", "The resistivity times λ is 19.4 × 10⁻¹⁶ Ω m² along a, 21.0 along b and 26.2 along c, with a harmonic mean of 21.9."]}, "run_times": {"this_property": ["r²SCAN single point with band energies, 5 runs (12 atoms, 192 k-points): from 12 s (bands at 66 k-points) to 47 s (bands at 438 k-points) on 16 vCPUs (AMD EPYC), summing to 2.4 min.", "BoltzTraP2, band interpolation and Boltzmann transport, 3 runs (12 atoms): from 2 s (6 bands, 159 irreducible k-points) to 5 s (7 bands, 66 irreducible k-points) on 4 vCPUs (Intel Xeon), summing to 11 s.", "Together these used 39 vCPU-minutes."]}}